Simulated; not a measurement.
{"formula": "Y2Co4Ge3P", "space_group": "P4mm", "property": "electric field gradients and quadrupole couplings", "method": {"name": "r²SCAN", "program": "dft", "known_error": "In our tests on 74 crystals, none a known magnet or with a U, 83 quadrupole couplings lay typically 10% from the measured ones, but small ones can be far off, and in four salts with nearly degenerate d orbitals Fe's Mössbauer splittings were mostly 1.6 to 3 times too large."}, "notes": ["The gradients are for atoms at rest. Vzz is the tensor's principal value of largest size. A coupling is the size of eQVzz/h, for the isotope's tabulated quadrupole moment Q (Stone, IAEA, INDC(NDS)-0833, 2021). A site's number counts its element's sites in the structure's order.", "The gradients are those of the magnetic state, whose order, uneven filling of the orbitals or slight distortion can give a site a gradient or an asymmetry that the structure's symmetry forbids. Where it makes a site's atoms differ, the largest is given. An NQR line leaves out the hyperfine field of that order, which would split it.", "The remaining notes are on the crystal's structure and ground state.", "r²SCAN puts the magnetic metals Cr, Fe and Co too low in energy beside many of their compounds, so one that has been made can seem unstable, most of all where that element is among its competing phases.", "r²SCAN can give a metal moments that are too large, or that the real one lacks, and can choose the wrong order."], "caution": "The crystal's structure or ground state is in some doubt; see the notes after the results.", "values": {"sites": {"Y1": {"Vzz_1e21_V_per_m2": -3.63, "asymmetry": 0.0}, "Y2": {"Vzz_1e21_V_per_m2": -1.28, "asymmetry": 0.0}, "Co1": {"Vzz_1e21_V_per_m2": -1.92, "asymmetry": 0.29, "Vzz_axis": "along c", "isotope": "59Co", "quadrupole_coupling_size_MHz": 19.5, "highest_NQR_line_MHz": 4.14}, "Co2": {"Vzz_1e21_V_per_m2": -3.45, "asymmetry": 0.01, "Vzz_axis": "along c", "isotope": "59Co", "quadrupole_coupling_size_MHz": 35.0, "highest_NQR_line_MHz": 7.5}, "Ge1": {"Vzz_1e21_V_per_m2": 7.26, "asymmetry": 0.0, "isotope": "73Ge", "quadrupole_coupling_size_MHz": 34.4, "highest_NQR_line_MHz": 5.73}, "Ge2": {"Vzz_1e21_V_per_m2": 6.94, "asymmetry": 0.0, "isotope": "73Ge", "quadrupole_coupling_size_MHz": 32.9, "highest_NQR_line_MHz": 5.48}, "Ge3": {"Vzz_1e21_V_per_m2": 9.01, "asymmetry": 0.0, "isotope": "73Ge", "quadrupole_coupling_size_MHz": 42.7, "highest_NQR_line_MHz": 7.11}, "P": {"Vzz_1e21_V_per_m2": 4.98, "asymmetry": 0.0}}}, "structure": {"cell": {"a": 3.925, "c": 9.815}, "sites": [["Y", "1a", 0, 0, 0], ["Y", "1b", 0.5, 0.5, 0.4883], ["Co", "2c", 0.5, 0, 0.2318], ["Co", "2c", 0.5, 0, 0.7467], ["Ge", "1a", 0, 0, 0.3596], ["Ge", "1a", 0, 0, 0.6215], ["Ge", "1b", 0.5, 0.5, 0.8709], ["P", "1b", 0.5, 0.5, 0.1289]], "relaxed_in": "r²SCAN", "starting_structure": "a calculated one, made by putting other elements into a structure from the Materials Project or the Crystallography Open Database and relaxing it with the learned potential PET-OMat"}, "ground_state": {"method": "r²SCAN", "program": "dft", "energy_above_hull_meV_per_atom": 6, "magnetic_order": "ferromagnetic", "kind_of_order_is_decided_in_this_method": false}, "notes_on_the_results": {"notes": ["By Löwdin's projections, Co1's d orbitals hold 8.01 electrons, and dxy + dx²−y² − (dxz + dyz)/2 − dz² is −0.13, with z along the axis of Vzz; Co2's d orbitals hold 8.00 electrons, and dxy + dx²−y² − (dxz + dyz)/2 − dz² is −0.14, with z along the axis of Vzz. These counts move charge from anions to cations, so they compare only between sites with like neighbours, and to about 0.03 electron. A positive imbalance makes Vzz more positive, but uneven p orbitals, which aren't counted, often outweigh it.", "At Y1, Y2, Ge1, Ge2, Ge3 and P, a coarser mesh of k-points may change the gradient by up to a quarter, or by 0.04 × 10²¹ V/m² where it is small.", "The remaining notes are on the crystal's structure and ground state.", "The magnetic order is undecided, since the lowest states are too close to rank with confidence."]}, "run_times": {"this_property": ["r²SCAN single point with electric field gradients, 2 runs (10 atoms, spin-polarised): 86 s (1,280 k-points) and 3.1 min (2,700 k-points) on 16 vCPUs (AMD EPYC).", "r²SCAN single point (10 atoms, 784 k-points, spin-polarised): 71 s on 16 vCPUs (AMD EPYC).", "Together these used 92 vCPU-minutes."]}}